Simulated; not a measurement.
{"formula": "CaPdBN", "space_group": "P4/nmm", "property": "Seebeck coefficient against doping and temperature", "of": {"carriers": "electrons"}, "method": {"name": "Boltzmann equation at a constant relaxation time, on HSE06's bands with spin–orbit coupling, as our own script fitted them to its levels and r²SCAN's", "program": "The DFT code and BoltzTraP2 26.3.1", "known_error": "In our tests on five undoped semimetals at 300 K, it had the wrong sign in two, and missed the measured coefficients by 8 to 79 μV/K, while it gave another, Fe₂VAl, a false gap of about 1 eV. In later tests with the DFT code on ScAs and WSi₂, whose bands overlap by over 1 eV, it had the right signs, and missed their small coefficients by up to 7 μV/K. Our only test on a doped crystal whose bands overlap by over 0.1 eV in r²SCAN was Cu₃SbSe₄, which is really a semiconductor, and there it missed measured coefficients by up to 370 μV/K."}, "notes": ["BoltzTraP2 interpolated the bands from 690 k-points that symmetry leaves distinct, and misses further points near the edges by about 2 meV.", "The undoped values hang on the gap, and the coefficient above all on the assumption that electrons and holes have the same relaxation time.", "Each mass is that of one parabolic band with as many electrons and the same conductivity or Seebeck coefficient. Those are of the electrons alone, and count the undoped crystal's own among them.", "The values without an axis are for grains of all orientations side by side.", "While one sign of carrier conducts, the coefficient depends on how the relaxation time changes with energy, and not on its length. The second set of values has scattering in proportion to the density of states, which in doped crystals missed measurements by more, nearly always falling short, and sometimes had the wrong sign.", "Doping only moves the Fermi level in the static crystal's bands, which is crude at 10²¹ per cm³. Phonon drag and polarons are left out, and whether the crystal can be so doped or so heated isn't calculated."], "caution": "Some of these results are doubtful; see the notes after them.", "values": {"net_doping_per_cm3": [1e+18, 1e+19, 1e+20, 1e+21], "seebeck_coefficient_microvolt_per_K": {"300 K": [-42, -73, -98, -41], "600 K": [-28, -40, -110, -78], "900 K": [-22, -28, -74, -104]}, "seebeck_coefficient_with_scattering_by_density_of_states_microvolt_per_K": {"300 K": [-82, -87, -52, -9], "600 K": [-56, -59, -65, -13], "900 K": [-30, -32, -44, -26]}, "seebeck_coefficient_by_axis_microvolt_per_K": {"a": {"300 K": [-40, -71, -98, -40], "600 K": [-23, -35, -107, -75], "900 K": [-15, -20, -67, -100]}, "c": {"300 K": [-86, -109, -106, -56], "600 K": [-130, -137, -167, -108], "900 K": [-173, -176, -193, -148]}}, "conductivity_over_relaxation_time_1e18_per_ohm_m_s": {"300 K": [5.3, 5.8, 17, 110], "600 K": [15, 16, 21, 100], "900 K": [29, 29, 31, 98]}, "conductivity_over_relaxation_time_by_axis_1e18_per_ohm_m_s": {"a": {"300 K": [7.6, 8.2, 24, 150], "600 K": [22, 22, 29, 140], "900 K": [41, 41, 44, 130]}, "c": {"300 K": [0.73, 0.81, 2.7, 26], "600 K": [2.1, 2.2, 3.4, 26], "900 K": [4.2, 4.3, 5.3, 26]}}, "undoped_seebeck_coefficient_microvolt_per_K": {"300 K": -38, "600 K": -27, "900 K": -22}, "undoped_seebeck_coefficient_with_scattering_by_density_of_states_microvolt_per_K": {"300 K": -81, "600 K": -56, "900 K": -30}, "undoped_seebeck_coefficient_by_axis_microvolt_per_K": {"a": {"300 K": -35, "600 K": -22, "900 K": -14}, "c": {"300 K": -83, "600 K": -130, "900 K": -173}}, "undoped_conductivity_over_relaxation_time_1e18_per_ohm_m_s": {"300 K": 5.3, "600 K": 15, "900 K": 29}, "undoped_conductivity_over_relaxation_time_by_axis_1e18_per_ohm_m_s": {"a": {"300 K": 7.6, "600 K": 22, "900 K": 41}, "c": {"300 K": 0.72, "600 K": 2.1, "900 K": 4.2}}, "undoped_carriers_of_each_sign_per_cm3": {"300 K": 1.8e+19, "600 K": 6.1e+19, "900 K": 1.3e+20}, "fermi_level_above_the_conduction_band_bottom_eV": {"300 K": [0.01, 0.02, 0.09, 0.31], "600 K": [0.02, 0.03, 0.07, 0.29], "900 K": [0.03, 0.03, 0.06, 0.27]}, "conductivity_mass_in_electron_masses": {"300 K": [0.15, 0.15, 0.17, 0.26], "600 K": [0.18, 0.18, 0.19, 0.27], "900 K": [0.22, 0.22, 0.23, 0.29]}, "seebeck_mass_in_electron_masses": {"300 K": [0.73, 0.74, 0.8, 1.4], "600 K": [0.89, 0.89, 0.94, 1.4], "900 K": [1.1, 1.1, 1.1, 1.3]}, "highest_power_factor_over_relaxation_time_1e10_W_per_m_K2_s": {"300 K": 20, "600 K": 64, "900 K": 110}, "doping_at_that_power_factor_per_cm3": {"300 K": 7e+20, "600 K": 7e+20, "900 K": 1e+21}, "seebeck_coefficient_at_that_power_factor_microvolt_per_K": {"300 K": -49, "600 K": -88, "900 K": -104}, "with_a_coefficient_of_at_least_100_microvolt_per_K": {"highest_power_factor_over_relaxation_time_1e10_W_per_m_K2_s": {"300 K": 16, "600 K": 62}, "doping_at_that_power_factor_per_cm3": {"300 K": 9e+19, "600 K": 5e+20}, "seebeck_coefficient_at_that_power_factor_microvolt_per_K": {"300 K": -101, "600 K": -101}}, "gap_of_these_bands_eV": 0.0}, "structure": {"origin_choice": 2, "cell": {"a": 3.76, "c": 7.617}, "sites": [["Ca", "2c", 0.25, 0.25, 0.3414], ["Pd", "2a", 0.75, 0.25, 0], ["B", "2c", 0.25, 0.25, 0.8323], ["N", "2c", 0.25, 0.25, 0.6538]], "relaxed_in": "r²SCAN", "starting_structure": "a calculated one from the Materials Cloud three-dimensional crystals database, as copied in the data set Massive Atomic Diversity"}, "ground_state": {"method": "r²SCAN", "program": "dft", "energy_above_hull_meV_per_atom": 11, "magnetic_order": "none"}, "notes_on_the_results": {"notes": ["The bands are r²SCAN's, corrected by a fit to HSE06's own levels at 43 k-points. Near the edges the fit misses a point that is left out of it by about 7 meV, on average.", "The bands have next to no gap or overlap, against an overlap of 0.22 eV in r²SCAN with spin–orbit coupling. A narrow gap or an overlap can change much with the method, and these results with it.", "Within 0.3 eV of their bottom, the conduction bands have minima at a point near k = (0.22, 0, 0) (4 valleys) and at A (one valley, shared by 2 bands, 0.19 eV higher). Here k is in the reciprocal axes of the conventional cell. Valleys with a barrier of under 15 meV between them count as one.", "If the real crystal has a gap, even HSE06 may leave it too narrow or closed, since the structure was relaxed without one, which can move the bonds that set it.", "The undoped crystal's own electrons and holes change the coefficient by 10 μV/K or more up to 10¹⁹ per cm³ at 300 K, up to 10²⁰ at 600 K and up to 10²⁰ at 900 K, and the second set's often at heavier doping and lower temperature too. Those values hang on the gap, and on giving electrons and holes the same relaxation time.", "The highest power factor is sought among the dopings of 10¹⁷ to 10²¹ per cm³ that give the coefficient the carriers' own sign, and leave the Fermi level within 0.5 eV of the gap. At 900 K it is still rising at one of those limits. At 300 and 600 K its coefficient is under 100 μV/K in size, so the carriers' own conduction of heat would leave a poor thermoelectric.", "The remaining notes are on the crystal's structure and ground state.", "The ground state's bands, in r²SCAN, touch or overlap only slightly, and that functional can close a real gap."]}, "run_times": {"this_property": ["r²SCAN+SOC single point with band energies, 10 runs (8 atoms, 486 k-points): from 11 s (bands at 27 k-points) to 37 s (bands at 180 k-points) on 16 vCPUs (AMD EPYC), summing to 3.2 min.", "Gaussian-process model of a hybrid's correction to the bands, 3 runs: 1 to 2 s each on 4 vCPUs (AMD EPYC), summing to 4 s.", "HSE06+SOC single point with band energies, 2 runs (8 atoms, 75 k-points, light settings): 66 s (bands at 18 k-points) and 66 s (bands at 13 k-points) on 16 vCPUs (AMD EPYC).", "BoltzTraP2, band interpolation and Boltzmann transport (8 atoms, 4 bands, 690 irreducible k-points): 21 s on 4 vCPUs (AMD EPYC).", "BoltzTraP2, band interpolation and search for valleys (8 atoms, 4 bands, 690 irreducible k-points): 21 s on 4 vCPUs (AMD EPYC).", "Together these used 90 vCPU-minutes."]}}